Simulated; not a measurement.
{"series": "A free film of tetragonal (P4₂/nmc) Hf0.5Zr0.5O2 with (101) faces, at its crystal's own lattice, with 4 × (H2O taken up) on each face of the cell", "what_changes": "the thickness", "about": "These values are gathered from the members' own records, and the series may have further members that aren't given here. A pair of members is compared in the methods that have both. The methods disagree on it if two put it in opposite orders, each by more than any stated margin, and it's otherwise too close to tell if one is within that margin. Signs are counted likewise. A percentage is null where the mean size is within the margin. Agreement between methods doesn't show that they're right.", "quantities": [{"quantity": "the mean surface energy of its two faces, against free H2O at 0 K, in J/m²", "methods_and_checks": ["Single points, in VASP unless another code is named, on r²SCAN+rVV10 structures that the learned potential PET-MAD searched, at 0 K with static nuclei. One-shot HSE06 is HSE06's energy and levels on r²SCAN+rVV10's orbitals, without self-consistency. r²SCAN+rVV10's adsorption energies of water, with no vibrations, against 10 heats measured on oxides' powders: 39% off on average (our mark is 25%), and 10 are too large in size; the changes between them are 59% off (mark 50%), and 26 of 33 go the right way. This missed our marks. r²SCAN+rVV10's adsorption energies of water and ammonia, with no vibrations, against 6 from thermal desorption off single faces of TiO2 and MgO: 24% off on average (our mark is 25%), and 5 are too large in size; the changes between them are 40% off (mark 50%), and 6 of 6 go the right way. This met our marks. r²SCAN+rVV10's surface energies with water, against 7 measured on powders: 62% off on average (our mark is 25%), and 0 are too large in size; the changes between them are 92% off (mark 50%), and 13 of 17 go the right way. This missed our marks. A search with twice the effort, from another seed, found a lower form, by over 0.02 J/m², in 3 of 34 films with an ending or moved ions that keep their phase. The largest gain was 0.09 J/m², or 8% of their mean surface energy. The records give the forms so found, but a film with no such start may have missed as much."], "members": [{"member": "2 layers", "note": "A film that we count as having left this phase is 0.03 J/m² lower in r²SCAN+rVV10.", "r²SCAN+rVV10": -0.326, "r²SCAN": -0.354, "PBEsol": -0.366, "LDA": -0.673, "one-shot HSE06": -0.213, "HSE06": -0.218}, {"member": "3 layers", "note": "A film that we count as having left this phase is 0.06 J/m² lower in r²SCAN+rVV10. The bare film that its change counts from is only metastable, 0.02 J/m² over one that has left the phase, in r²SCAN+rVV10.", "r²SCAN+rVV10": -0.301, "r²SCAN": -0.332, "PBEsol": -0.348, "LDA": -0.663, "one-shot HSE06": -0.189, "HSE06": -0.195}, {"member": "5 layers", "note": "A film that we count as having left this phase is 0.07 J/m² lower in r²SCAN+rVV10. The bare film that its change counts from is only metastable, 0.03 J/m² over one that has left the phase, in r²SCAN+rVV10.", "r²SCAN+rVV10": -0.289, "r²SCAN": -0.322, "PBEsol": -0.34, "LDA": -0.66, "one-shot HSE06": -0.177}, {"member": "8 layers", "note": "A film that we count as having left this phase is 0.09 J/m² lower in r²SCAN+rVV10.", "r²SCAN+rVV10": -0.288, "r²SCAN": -0.321, "PBEsol": -0.341, "LDA": -0.663, "one-shot HSE06": -0.179}], "agreement": {"margin": 0.02, "all methods": {"on_each_member's_sign": {"agree": 4, "disagree": 0}, "on_each_pair's_order": {"agree": 0, "disagree": 0, "too_close_to_tell": 6}}, "r²SCAN against r²SCAN+rVV10": {"on_each_member's_sign": {"agree": 4, "disagree": 0}, "on_each_pair's_order": {"agree": 3, "disagree": 0, "too_close_to_tell": 3}, "mean_difference": -0.0313, "mean_absolute_difference_as_percent_of_the_mean_size": 10.4, "mean_absolute_difference_in_changes_between_members_as_percent_of_their_mean_size": 13.5}, "PBEsol against r²SCAN+rVV10": {"on_each_member's_sign": {"agree": 4, "disagree": 0}, "on_each_pair's_order": {"agree": 2, "disagree": 0, "too_close_to_tell": 4}, "mean_difference": -0.0478, "mean_absolute_difference_as_percent_of_the_mean_size": 15.9, "mean_absolute_difference_in_changes_between_members_as_percent_of_their_mean_size": 34.1}, "LDA against r²SCAN+rVV10": {"on_each_member's_sign": {"agree": 4, "disagree": 0}, "on_each_pair's_order": {"agree": 0, "disagree": 0, "too_close_to_tell": 6}, "mean_difference": -0.364, "mean_absolute_difference_as_percent_of_the_mean_size": 120.8, "mean_absolute_difference_in_changes_between_members_as_percent_of_their_mean_size": 73.8}, "one-shot HSE06 against r²SCAN+rVV10": {"on_each_member's_sign": {"agree": 4, "disagree": 0}, "on_each_pair's_order": {"agree": 3, "disagree": 0, "too_close_to_tell": 3}, "mean_difference": 0.111, "mean_absolute_difference_as_percent_of_the_mean_size": 37.0, "mean_absolute_difference_in_changes_between_members_as_percent_of_their_mean_size": 9.5}, "HSE06 against r²SCAN+rVV10": {"on_each_member's_sign": {"agree": 2, "disagree": 0}, "on_each_pair's_order": {"agree": 1, "disagree": 0}, "mean_difference": 0.107, "mean_absolute_difference_as_percent_of_the_mean_size": 34.1, "mean_absolute_difference_in_changes_between_members_as_percent_of_their_mean_size": 8.0}}}, {"quantity": "the film's energy over the compound's usual crystal, against free H2O at 0 K, in meV per cation", "methods_and_checks": ["Single points, in VASP unless another code is named, on r²SCAN+rVV10 structures that the learned potential PET-MAD searched, at 0 K with static nuclei. One-shot HSE06 is HSE06's energy and levels on r²SCAN+rVV10's orbitals, without self-consistency. r²SCAN+rVV10's adsorption energies of water, with no vibrations, against 10 heats measured on oxides' powders: 39% off on average (our mark is 25%), and 10 are too large in size; the changes between them are 59% off (mark 50%), and 26 of 33 go the right way. This missed our marks. r²SCAN+rVV10's adsorption energies of water and ammonia, with no vibrations, against 6 from thermal desorption off single faces of TiO2 and MgO: 24% off on average (our mark is 25%), and 5 are too large in size; the changes between them are 40% off (mark 50%), and 6 of 6 go the right way. This met our marks. r²SCAN+rVV10's surface energies with water, against 7 measured on powders: 62% off on average (our mark is 25%), and 0 are too large in size; the changes between them are 92% off (mark 50%), and 13 of 17 go the right way. This missed our marks. A search with twice the effort, from another seed, found a lower form, by over 0.02 J/m², in 3 of 34 films with an ending or moved ions that keep their phase. The largest gain was 0.09 J/m², or 8% of their mean surface energy. The records give the forms so found, but a film with no such start may have missed as much."], "members": [{"member": "2 layers", "note": "A film that we count as having left this phase is 0.03 J/m² lower in r²SCAN+rVV10.", "r²SCAN+rVV10": -134.6, "r²SCAN": -135.2, "PBEsol": -151.1, "LDA": -388.6, "one-shot HSE06": -23.9, "HSE06": -28.6}, {"member": "3 layers", "note": "A film that we count as having left this phase is 0.06 J/m² lower in r²SCAN+rVV10. The bare film that its change counts from is only metastable, 0.02 J/m² over one that has left the phase, in r²SCAN+rVV10.", "r²SCAN+rVV10": -46.4, "r²SCAN": -41.6, "PBEsol": -56.5, "LDA": -226.3, "one-shot HSE06": 37.1, "HSE06": 33.6}, {"member": "5 layers", "note": "A film that we count as having left this phase is 0.07 J/m² lower in r²SCAN+rVV10. The bare film that its change counts from is only metastable, 0.03 J/m² over one that has left the phase, in r²SCAN+rVV10.", "r²SCAN+rVV10": 13.6, "r²SCAN": 23.6, "PBEsol": 10.9, "LDA": -101.1, "one-shot HSE06": 76.0}, {"member": "8 layers", "note": "A film that we count as having left this phase is 0.09 J/m² lower in r²SCAN+rVV10.", "r²SCAN+rVV10": 44.3, "r²SCAN": 57.7, "PBEsol": 46.7, "LDA": -31.9, "one-shot HSE06": 94.4}], "agreement": {"margin": 3.0, "all methods": {"on_each_member's_sign": {"agree": 1, "disagree": 3}, "on_each_pair's_order": {"agree": 6, "disagree": 0}}, "r²SCAN against r²SCAN+rVV10": {"on_each_member's_sign": {"agree": 4, "disagree": 0}, "on_each_pair's_order": {"agree": 6, "disagree": 0}, "mean_difference": 6.9, "mean_absolute_difference_as_percent_of_the_mean_size": 12.1, "mean_absolute_difference_in_changes_between_members_as_percent_of_their_mean_size": 7.9}, "PBEsol against r²SCAN+rVV10": {"on_each_member's_sign": {"agree": 4, "disagree": 0}, "on_each_pair's_order": {"agree": 6, "disagree": 0}, "mean_difference": -6.72, "mean_absolute_difference_as_percent_of_the_mean_size": 13.3, "mean_absolute_difference_in_changes_between_members_as_percent_of_their_mean_size": 10.7}, "LDA against r²SCAN+rVV10": {"on_each_member's_sign": {"agree": 2, "disagree": 2}, "on_each_pair's_order": {"agree": 6, "disagree": 0}, "mean_difference": -156.0, "mean_absolute_difference_as_percent_of_the_mean_size": 261.5, "mean_absolute_difference_in_changes_between_members_as_percent_of_their_mean_size": 100.3}, "one-shot HSE06 against r²SCAN+rVV10": {"on_each_member's_sign": {"agree": 3, "disagree": 1}, "on_each_pair's_order": {"agree": 6, "disagree": 0}, "mean_difference": 76.7, "mean_absolute_difference_as_percent_of_the_mean_size": 128.4, "mean_absolute_difference_in_changes_between_members_as_percent_of_their_mean_size": 34.0}, "HSE06 against r²SCAN+rVV10": {"on_each_member's_sign": {"agree": 1, "disagree": 1}, "on_each_pair's_order": {"agree": 1, "disagree": 0}, "mean_difference": 93.0, "mean_absolute_difference_as_percent_of_the_mean_size": 102.8, "mean_absolute_difference_in_changes_between_members_as_percent_of_their_mean_size": 29.5}}}, {"quantity": "the film's gap, in eV", "methods_and_checks": ["Single points, in VASP unless another code is named, on r²SCAN+rVV10 structures that the learned potential PET-MAD searched, at 0 K with static nuclei. One-shot HSE06 is HSE06's energy and levels on r²SCAN+rVV10's orbitals, without self-consistency. The crystals' ionisation energies in HSE06, one-shot or self-consistent, against 9 from photoemission on oxides and GaN: 7% off on average (our mark is 10%), and 3 are too large in size; the changes between them are 71% off (mark 50%), and 24 of 27 go the right way. This missed our marks. A search with twice the effort, from another seed, found a lower form, by over 0.02 J/m², in 3 of 34 films with an ending or moved ions that keep their phase. The largest gain was 0.09 J/m², or 8% of their mean surface energy. The records give the forms so found, but a film with no such start may have missed as much. With hydrogen on the faces, the levels depend on which of several nearly tied arrangements is lowest. In 33 of our first 94 watered films with several forms, those within 0.1 eV of each other differed by over 0.5 eV in the vacuum's step, and by up to 1.9 eV, or 30% of an ionisation energy. One-shot gaps are wider than self-consistent ones by 10% in TiO2, 32% in CeO2, and within 5% of them in our other compounds that had both."], "members": [{"member": "2 layers", "note": "A film that we count as having left this phase is 0.03 J/m² lower in r²SCAN+rVV10.", "r²SCAN+rVV10": 4.97, "one-shot HSE06": 5.76, "HSE06": 5.7}, {"member": "3 layers", "note": "A film that we count as having left this phase is 0.06 J/m² lower in r²SCAN+rVV10. The bare film that its change counts from is only metastable, 0.02 J/m² over one that has left the phase, in r²SCAN+rVV10.", "r²SCAN+rVV10": 4.85, "one-shot HSE06": 5.64, "HSE06": 5.57}, {"member": "5 layers", "note": "A film that we count as having left this phase is 0.07 J/m² lower in r²SCAN+rVV10. The bare film that its change counts from is only metastable, 0.03 J/m² over one that has left the phase, in r²SCAN+rVV10.", "r²SCAN+rVV10": 4.8, "one-shot HSE06": 5.58}, {"member": "8 layers", "note": "A film that we count as having left this phase is 0.09 J/m² lower in r²SCAN+rVV10.", "r²SCAN+rVV10": 4.77, "one-shot HSE06": 5.55}], "agreement": {"margin": 0.05, "all methods": {"on_each_member's_sign": {"agree": 4, "disagree": 0}, "on_each_pair's_order": {"agree": 4, "disagree": 0, "too_close_to_tell": 2}}, "one-shot HSE06 against r²SCAN+rVV10": {"on_each_member's_sign": {"agree": 4, "disagree": 0}, "on_each_pair's_order": {"agree": 4, "disagree": 0, "too_close_to_tell": 2}, "mean_difference": 0.785, "mean_absolute_difference_as_percent_of_the_mean_size": 16.2, "mean_absolute_difference_in_changes_between_members_as_percent_of_their_mean_size": 6.2}, "HSE06 against r²SCAN+rVV10": {"on_each_member's_sign": {"agree": 2, "disagree": 0}, "on_each_pair's_order": {"agree": 1, "disagree": 0}, "mean_difference": 0.725, "mean_absolute_difference_as_percent_of_the_mean_size": 14.8, "mean_absolute_difference_in_changes_between_members_as_percent_of_their_mean_size": 8.3}}}, {"quantity": "the crystal's ionisation energy through the film's faces, as their mean, in eV", "methods_and_checks": ["Single points, in VASP unless another code is named, on r²SCAN+rVV10 structures that the learned potential PET-MAD searched, at 0 K with static nuclei. One-shot HSE06 is HSE06's energy and levels on r²SCAN+rVV10's orbitals, without self-consistency. The crystals' ionisation energies in HSE06, one-shot or self-consistent, against 9 from photoemission on oxides and GaN: 7% off on average (our mark is 10%), and 3 are too large in size; the changes between them are 71% off (mark 50%), and 24 of 27 go the right way. This missed our marks. A search with twice the effort, from another seed, found a lower form, by over 0.02 J/m², in 3 of 34 films with an ending or moved ions that keep their phase. The largest gain was 0.09 J/m², or 8% of their mean surface energy. The records give the forms so found, but a film with no such start may have missed as much. With hydrogen on the faces, the levels depend on which of several nearly tied arrangements is lowest. In 33 of our first 94 watered films with several forms, those within 0.1 eV of each other differed by over 0.5 eV in the vacuum's step, and by up to 1.9 eV, or 30% of an ionisation energy. One-shot gaps are wider than self-consistent ones by 10% in TiO2, 32% in CeO2, and within 5% of them in our other compounds that had both."], "members": [{"member": "2 layers", "note": "A film that we count as having left this phase is 0.03 J/m² lower in r²SCAN+rVV10.", "r²SCAN+rVV10": 5.97, "one-shot HSE06": 6.67, "HSE06": 6.67}, {"member": "3 layers", "note": "A film that we count as having left this phase is 0.06 J/m² lower in r²SCAN+rVV10. The bare film that its change counts from is only metastable, 0.02 J/m² over one that has left the phase, in r²SCAN+rVV10.", "r²SCAN+rVV10": 5.85, "one-shot HSE06": 6.55, "HSE06": 6.53}, {"member": "5 layers", "note": "A film that we count as having left this phase is 0.07 J/m² lower in r²SCAN+rVV10. The bare film that its change counts from is only metastable, 0.03 J/m² over one that has left the phase, in r²SCAN+rVV10.", "r²SCAN+rVV10": 5.78, "one-shot HSE06": 6.49}, {"member": "8 layers", "note": "A film that we count as having left this phase is 0.09 J/m² lower in r²SCAN+rVV10.", "r²SCAN+rVV10": 5.8, "one-shot HSE06": 6.5}], "agreement": {"margin": 0.05, "all methods": {"on_each_member's_sign": {"agree": 4, "disagree": 0}, "on_each_pair's_order": {"agree": 4, "disagree": 0, "too_close_to_tell": 2}}, "one-shot HSE06 against r²SCAN+rVV10": {"on_each_member's_sign": {"agree": 4, "disagree": 0}, "on_each_pair's_order": {"agree": 4, "disagree": 0, "too_close_to_tell": 2}, "mean_difference": 0.703, "mean_absolute_difference_as_percent_of_the_mean_size": 12.0, "mean_absolute_difference_in_changes_between_members_as_percent_of_their_mean_size": 4.8}, "HSE06 against r²SCAN+rVV10": {"on_each_member's_sign": {"agree": 2, "disagree": 0}, "on_each_pair's_order": {"agree": 1, "disagree": 0}, "mean_difference": 0.69, "mean_absolute_difference_as_percent_of_the_mean_size": 11.7, "mean_absolute_difference_in_changes_between_members_as_percent_of_their_mean_size": 16.7}}}, {"quantity": "the energy of the change from the bare film, against free H2O at 0 K, in eV for each (H2O taken up)", "methods_and_checks": ["Single points, in VASP unless another code is named, on r²SCAN+rVV10 structures that the learned potential PET-MAD searched, at 0 K with static nuclei. One-shot HSE06 is HSE06's energy and levels on r²SCAN+rVV10's orbitals, without self-consistency. r²SCAN+rVV10's adsorption energies of water, with no vibrations, against 10 heats measured on oxides' powders: 39% off on average (our mark is 25%), and 10 are too large in size; the changes between them are 59% off (mark 50%), and 26 of 33 go the right way. This missed our marks. r²SCAN+rVV10's adsorption energies of water and ammonia, with no vibrations, against 6 from thermal desorption off single faces of TiO2 and MgO: 24% off on average (our mark is 25%), and 5 are too large in size; the changes between them are 40% off (mark 50%), and 6 of 6 go the right way. This met our marks. r²SCAN+rVV10's surface energies with water, against 7 measured on powders: 62% off on average (our mark is 25%), and 0 are too large in size; the changes between them are 92% off (mark 50%), and 13 of 17 go the right way. This missed our marks. A search with twice the effort, from another seed, found a lower form, by over 0.02 J/m², in 3 of 34 films with an ending or moved ions that keep their phase. The largest gain was 0.09 J/m², or 8% of their mean surface energy. The records give the forms so found, but a film with no such start may have missed as much."], "members": [{"member": "2 layers", "note": "A film that we count as having left this phase is 0.03 J/m² lower in r²SCAN+rVV10.", "r²SCAN+rVV10": -1.238, "r²SCAN": -1.103, "PBEsol": -1.073, "LDA": -1.449, "one-shot HSE06": -0.94, "HSE06": -0.942}, {"member": "3 layers", "note": "A film that we count as having left this phase is 0.06 J/m² lower in r²SCAN+rVV10. The bare film that its change counts from is only metastable, 0.02 J/m² over one that has left the phase, in r²SCAN+rVV10.", "r²SCAN+rVV10": -1.263, "r²SCAN": -1.124, "PBEsol": -1.094, "LDA": -1.477, "one-shot HSE06": -0.956, "HSE06": -0.958}, {"member": "5 layers", "note": "A film that we count as having left this phase is 0.07 J/m² lower in r²SCAN+rVV10. The bare film that its change counts from is only metastable, 0.03 J/m² over one that has left the phase, in r²SCAN+rVV10.", "r²SCAN+rVV10": -1.264, "r²SCAN": -1.124, "PBEsol": -1.095, "LDA": -1.48, "one-shot HSE06": -0.955}, {"member": "8 layers", "note": "A film that we count as having left this phase is 0.09 J/m² lower in r²SCAN+rVV10.", "r²SCAN+rVV10": -1.264, "r²SCAN": -1.124, "PBEsol": -1.095, "LDA": -1.479, "one-shot HSE06": -0.954}], "agreement": {"margin": 0.03, "all methods": {"on_each_member's_sign": {"agree": 4, "disagree": 0}, "on_each_pair's_order": {"agree": 0, "disagree": 0, "too_close_to_tell": 6}}, "r²SCAN against r²SCAN+rVV10": {"on_each_member's_sign": {"agree": 4, "disagree": 0}, "on_each_pair's_order": {"agree": 0, "disagree": 0, "too_close_to_tell": 6}, "mean_difference": 0.138, "mean_absolute_difference_as_percent_of_the_mean_size": 11.0, "mean_absolute_difference_in_changes_between_members_as_percent_of_their_mean_size": null}, "PBEsol against r²SCAN+rVV10": {"on_each_member's_sign": {"agree": 4, "disagree": 0}, "on_each_pair's_order": {"agree": 0, "disagree": 0, "too_close_to_tell": 6}, "mean_difference": 0.168, "mean_absolute_difference_as_percent_of_the_mean_size": 13.4, "mean_absolute_difference_in_changes_between_members_as_percent_of_their_mean_size": null}, "LDA against r²SCAN+rVV10": {"on_each_member's_sign": {"agree": 4, "disagree": 0}, "on_each_pair's_order": {"agree": 0, "disagree": 0, "too_close_to_tell": 6}, "mean_difference": -0.214, "mean_absolute_difference_as_percent_of_the_mean_size": 17.0, "mean_absolute_difference_in_changes_between_members_as_percent_of_their_mean_size": null}, "one-shot HSE06 against r²SCAN+rVV10": {"on_each_member's_sign": {"agree": 4, "disagree": 0}, "on_each_pair's_order": {"agree": 0, "disagree": 0, "too_close_to_tell": 6}, "mean_difference": 0.306, "mean_absolute_difference_as_percent_of_the_mean_size": 24.3, "mean_absolute_difference_in_changes_between_members_as_percent_of_their_mean_size": null}, "HSE06 against r²SCAN+rVV10": {"on_each_member's_sign": {"agree": 2, "disagree": 0}, "on_each_pair's_order": {"agree": 0, "disagree": 0, "too_close_to_tell": 1}, "mean_difference": 0.3, "mean_absolute_difference_as_percent_of_the_mean_size": 24.0, "mean_absolute_difference_in_changes_between_members_as_percent_of_their_mean_size": null}}}, {"quantity": "the mean surface stress, in N/m", "methods_and_checks": ["Single points, in VASP unless another code is named, on r²SCAN+rVV10 structures that the learned potential PET-MAD searched, at 0 K with static nuclei. One-shot HSE06 is HSE06's energy and levels on r²SCAN+rVV10's orbitals, without self-consistency. It hasn't been checked against measurements. A search with twice the effort, from another seed, found a lower form, by over 0.02 J/m², in 3 of 34 films with an ending or moved ions that keep their phase. The largest gain was 0.09 J/m², or 8% of their mean surface energy. The records give the forms so found, but a film with no such start may have missed as much."], "members": [{"member": "2 layers", "note": "A film that we count as having left this phase is 0.03 J/m² lower in r²SCAN+rVV10.", "r²SCAN+rVV10": 0.2}, {"member": "3 layers", "note": "A film that we count as having left this phase is 0.06 J/m² lower in r²SCAN+rVV10. The bare film that its change counts from is only metastable, 0.02 J/m² over one that has left the phase, in r²SCAN+rVV10.", "r²SCAN+rVV10": -0.11}, {"member": "5 layers", "note": "A film that we count as having left this phase is 0.07 J/m² lower in r²SCAN+rVV10. The bare film that its change counts from is only metastable, 0.03 J/m² over one that has left the phase, in r²SCAN+rVV10.", "r²SCAN+rVV10": -0.24}, {"member": "8 layers", "note": "A film that we count as having left this phase is 0.09 J/m² lower in r²SCAN+rVV10.", "r²SCAN+rVV10": -0.26}]}]}